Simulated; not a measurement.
{"material": "amorphous Si₇₉N₁₄H₇ at 2.344 g/cm³", "nominal_atomic_percent": {"H": 7.0, "N": 14.0, "Si": 79.0}, "how_its_cells_were_made": "Learned potentials (NEPs) cooled 6 melts of about 105 atoms (starting temperature 2900 to 3200 K) at 6.4 to 440 K/ps, at the stated density. Of several coolings of each, the amorphous one of lowest energy was annealed by the learned potential PET-MAD. The amorphous ones were 5 from NEP89 and 1 from the NEP fitted to PBEsol. VASP, in r²SCAN+rVV10 without spin, then relaxed each glass's atoms at 0 K. Springs hindered gas molecules from forming while it was hot. The density is an input. So fast a quench leaves far more dangling bonds than a real film has, and the composition may really crystallise or unmix.", "cells": 6, "density": {"method": "It's an input.", "g_per_cm3": 2.34}, "pressure": {"method": "The static pressure at that density, in r²SCAN+rVV10 by our DFT code.", "known_error": "It was within 1.5 GPa of VASP's in 19 films. It depends on the quench, and isn't a prediction of a deposited film's stress.", "gpa": -0.4}, "thermal_conductivity": {"method": "Calculated by the harmonic theory of Allen and Feldman, in r²SCAN+rVV10 without spin, by our plane-wave PAW DFT code. That relaxed each cell's atoms again at its volume, to 0.003 eV/Å, and found its force constants by perturbation theory, at 500 eV and the k-point (¼, ¼, ¼). They were interpolated to 4×4×4 wavevectors, with the long-ranged forces of the Born charges. Those forces are left out in cells 2, 3, 4, 5 and 6, where the filled and empty levels at that k-point, which may be a defect's, lie within 0.5 eV, and the levels there are smeared by 0.05 eV. A mode's diffusivity sums its couplings to the others by the heat flux, and we gave that sum's delta function a Gaussian's standard deviation of 1.2 meV, which is four spacings of the lower half of the modes. The modes have Bose–Einstein statistics, and the structure is frozen at every temperature. Anharmonicity, the long free paths of sound waves, any electrons' heat and a film's interfaces are left out.", "known_error": "It failed its check, and can read far too low. For 17 films of silicon nitride, silicon and carbon at room temperature, it gave a median 0.7 of the measured value, and 0.4 to 1.0 for eight in ten. It told them apart no better than one constant does. Hydrogenated silicon came out at a third of the measured value, and a bulk diamond-like carbon at under a tenth. Three carbon films read 0.8 to 1.5 at room temperature, and 0.4 to 0.9 at 100 K.", "numerical_tests": "In tests on ten networks' cells, more k-points moved the value at 300 K by 1% or less, and the Born charges' forces by up to 3%. Twice the atoms raised silicon's by 11%. VASP's force constants, with our own sum, agreed within about 1% in one cell.", "cautions": ["Some of these results are doubtful; see the notes after them."], "at_300_k_w_per_m_k": 0.715, "its_standard_error_over_the_cells": 0.02, "by_cell_at_300_k_w_per_m_k": {"1": 0.693, "2": 0.76, "3": 0.692, "4": 0.681, "5": 0.687, "6": 0.778}, "thermal_diffusivity_at_300_k_mm2_per_s": 0.409, "by_temperature_w_per_m_k": {"100 K": 0.413, "150 K": 0.553, "200 K": 0.634, "250 K": 0.684, "300 K": 0.715, "400 K": 0.75, "500 K": 0.768, "600 K": 0.778}, "notes_on_the_results": {"cautions": ["In cell 2, halving or doubling the Gaussian changes the value at 300 K by 11%.", "In cells 1, 2, 3, 5 and 6, halving or doubling the Gaussian changes the value at 100 K by 13 to 18%."]}}, "minimum_thermal_conductivity": {"method": "Cahill and Pohl's formula, for comparison, with the speeds of sound from Voigt's averages of VASP's r²SCAN+rVV10 elastic constants. For those a learned potential proposed how the ions follow a strain.", "known_error": "For 17 films, the value at 300 K was a median 0.75 of the measured one, and 0.55 to 1.5 for eight in ten. It told them apart no better than one constant does.", "longitudinal_and_transverse_speeds_km_per_s": [7.71, 4.47], "at_300_k_w_per_m_k": 1.1, "at_high_temperature_w_per_m_k": 1.4}, "thermodynamics": {"method": "Our harmonic sums over the same r²SCAN+rVV10 modes of our DFT code, at constant volume.", "known_error": "They weren't checked against measurements. They leave out anharmonicity, expansion, the glass transition and the configurational entropy.", "heat_capacity_j_per_g_k": {"100 K": 0.28, "150 K": 0.449, "200 K": 0.58, "250 K": 0.676, "300 K": 0.746, "400 K": 0.837, "500 K": 0.891, "600 K": 0.925}, "vibrational_entropy_at_300_k_j_per_k_and_mole_of_atoms": 17.5, "zero_point_energy_mev_per_atom": 79.4}, "vibrations": {"method": "Our sums over the same harmonic r²SCAN+rVV10 modes and Allen–Feldman diffusivities of our DFT code, with the cells pooled. A participation ratio is 1 where all atoms share a mode's energy equally.", "known_error": "They weren't checked against measurements. In four cells of various glasses, VASP's wavenumbers agreed within about 5 cm⁻¹ (root mean square). So small a cell describes the lowest band poorly, and overstates a localised mode's participation ratio.", "columns": ["per cent of the modes", "their mean diffusivity in mm²/s", "per cent of the conductivity at 300 K", "their mean participation ratio at Γ", "per cent of the infrared intensity at Γ, by the Born charges of cell 1"], "by_wavenumber_per_cm": {"0 to 100": [3.8, 1.419, 18.2, 0.38, 0.7], "100 to 200": [20.9, 0.575, 38.8, 0.47, 1.4], "200 to 300": [13.5, 0.507, 20.6, 0.46, 2.2], "300 to 400": [16.3, 0.328, 14.4, 0.42, 4.1], "400 to 500": [19.6, 0.145, 6.7, 0.31, 5.7], "500 to 600": [9.4, 0.054, 1.0, 0.15, 4.3], "600 to 700": [3.4, 0.022, 0.1, 0.06, 4.3], "700 to 800": [3.5, 0.013, 0.1, 0.04, 11.8], "800 to 900": [3.8, 0.021, 0.1, 0.06, 35.1], "900 to 1000": [3.0, 0.018, 0.0, 0.05, 23.0], "1000 to 1100": [0.3, 0.009, 0.0, 0.04, 1.5], "1100 to 1200": [0.2, 0.0, 0.0, 0.02, 0.3], "1500 to 1600": [0.1, 0.0, 0.0, 0.01, 0.0], "1600 to 1700": [0.1, 0.0, 0.0, 0.01, 0.0], "1700 to 1800": [0.1, 0.0, 0.0, 0.01, 1.4], "1800 to 1900": [0.1, 0.0, 0.0, 0.01, 0.0], "1900 to 2000": [0.1, 0.0, 0.0, 0.01, 0.0], "2000 to 2100": [0.8, 0.0, 0.0, 0.01, 0.5], "2100 to 2200": [1.1, 0.001, 0.0, 0.01, 3.3], "2200 to 2300": [0.2, 0.001, 0.0, 0.01, 0.6]}}, "run_times": ["r²SCAN+rVV10 relaxation, perturbation theory with a field and Allen–Feldman sums in our DFT code (105 atoms): 894 s on 16 vCPUs (AMD EPYC).", "r²SCAN+rVV10 relaxation, perturbation theory and Allen–Feldman sums in our DFT code, 5 runs (104 to 105 atoms): 638 to 749 s each on 16 vCPUs (AMD EPYC)."]}